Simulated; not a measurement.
{"formula": "La3Ir3Si7", "space_group": "Amm2", "property": "relaxed structure and formation energy", "method": {"name": "r²SCAN", "program": "dft", "known_error": "On alloys and other crystals with few anions or none in our tests, it missed measured formation enthalpies by 0.05 eV per atom and volumes by 1.5% on average. Its competing phases and elements may have used any of our builds. Put on one zero, their energies agreed within 0.13 meV per atom in nine of ten, but about one magnetic run in fifty ended in another state."}, "notes": ["A learned potential took the relaxation's first steps, and DFT finished it. No distortion of lower symmetry was looked for, except any that an order of spins or orbitals brings, so the crystal may be unstable against one.", "The values with spin–orbit coupling rest on a further run, with no atom moved. All the others leave it out.", "The hull is built from a list of measured and predicted phases of these elements, in the same method. Most of those were relaxed by a learned potential and then loosely by DFT, which in a few left the potential's cell as it was.", "In our tests the cohesive energies of 22 transition metals missed by 0.4 eV per atom on average, and a compound carries its elements' errors in proportion.", "The states at the Fermi level are averaged over about 0.1 eV.", "A label such as La1 counts that element's sites, in the structure's order.", "The formation energy is relative to double hcp La, fcc Ir and diamond Si.", "Our list of phases has no other structure of this formula, so none was compared."], "structure": {"cell": {"a": 4.313, "b": 4.251, "c": 26.831}, "sites": [["La", "2a", 0, 0, 0], ["La", "2a", 0, 0, 0.3686], ["La", "2b", 0.5, 0, 0.6823], ["Ir", "2a", 0, 0, 0.234], ["Ir", "2b", 0.5, 0, 0.5523], ["Ir", "2b", 0.5, 0, 0.8224], ["Si", "2a", 0, 0, 0.1474], ["Si", "2a", 0, 0, 0.5924], ["Si", "2a", 0, 0, 0.7778], ["Si", "2b", 0.5, 0, 0.093], ["Si", "2b", 0.5, 0, 0.2776], ["Si", "2b", 0.5, 0, 0.4618], ["Si", "2b", 0.5, 0, 0.9108]], "relaxed_in": "r²SCAN", "before_relaxation": {"source": "a guess, made by putting other elements into another crystal's structure, and relaxing or resizing it with learned potentials", "space_group": "Amm2", "cell": {"a": 4.349, "b": 4.255, "c": 26.642}, "sites": [["La", "2a", 0, 0, 0], ["La", "2a", 0, 0, 0.3704], ["La", "2b", 0.5, 0, 0.6827], ["Ir", "2a", 0, 0, 0.2352], ["Ir", "2b", 0.5, 0, 0.5532], ["Ir", "2b", 0.5, 0, 0.8215], ["Si", "2a", 0, 0, 0.1474], ["Si", "2a", 0, 0, 0.5927], ["Si", "2a", 0, 0, 0.7787], ["Si", "2b", 0.5, 0, 0.0934], ["Si", "2b", 0.5, 0, 0.2775], ["Si", "2b", 0.5, 0, 0.463], ["Si", "2b", 0.5, 0, 0.9103]]}}, "values": {"formation_energy_eV_per_atom": -0.962, "energy_above_hull_meV_per_atom": 4, "cohesive_energy_eV_per_atom": 6.03, "band_gap_eV": 0.0, "states_at_fermi_level_per_eV_per_atom": 0.4, "unenhanced_sommerfeld_coefficient_mJ_per_K2_per_mol_of_atoms": 0.93, "density_g_per_cm3": 8.03, "volume_Å3_per_atom": 18.92, "magnetic_order": "none", "formation_energy_with_spin_orbit_eV_per_atom": -0.958, "band_gap_with_spin_orbit_eV": 0.0, "states_at_fermi_level_with_spin_orbit_per_eV_per_atom": 0.39, "dimensions_of_bonding": 3, "is_polar": true, "nearest_neighbours_Å": {"Ir–Si": 2.32, "La–Si": 3.17}, "neighbours": {"La1 and La2": "10 Si at 3.20 to 3.30 Å and 4 Ir at 3.27 to 3.34 Å [more Si from 3.95 Å]", "La3": "12 Si at 3.17 to 3.35 Å and 5 Ir (4 at 3.33 and 1 at 3.49 Å)", "Ir1 and Ir3": "5 Si at 2.32 to 2.47 Å and 4 La at 3.27 to 3.33 Å", "Ir2": "5 Si (2 at 2.39, 2 at 2.41 and 1 at 2.43 Å) and 5 La (4 at 3.34 and 1 at 3.49 Å)", "Si1": "1 Ir at 2.32 Å, 4 Si (2 at 2.59 and 2 at 2.60 Å) and 4 La at 3.17 Å", "Si2 and Si4": "2 Ir at 2.39 to 2.41 Å, 2 Si at 2.59 to 2.60 Å and 4 La at 3.20 to 3.30 Å [4 more Si at 3.03 Å]", "Si3 and Si5": "4 Ir at 2.43 to 2.47 Å, 4 Si at 3.03 Å and 4 La at 3.23 to 3.35 Å", "Si6 and Si7": "1 Ir at 2.37 to 2.43 Å, 2 Si at 2.53 Å and 6 La at 3.20 to 3.30 Å"}, "shortest_distances_of_other_pairs_Å": {"Ir–Ir": 3.85}, "lowest_mixture_of_other_formulas": [{"formula": "LaIrSi2", "space_group": "Cmcm", "share_of_atoms": 0.615, "formation_energy_eV_per_atom": -1.012, "structure_is_by_analogy": true}, {"formula": "LaIrSi3", "space_group": "I4mm", "share_of_atoms": 0.385, "formation_energy_eV_per_atom": -0.893, "structure_is_from": "the Materials Project"}], "energy_above_that_mixture_meV_per_atom": 4}, "notes_on_the_results": {"notes": ["The relaxed crystal is itself among the listed phases, one built by analogy with a form of La₃Ni₃Si₇.", "No lower state came from starting with parallel or opposed spins."]}, "run_times": {"relaxation_and_ground_state": ["The learned potential PET-MAD, first guess at the structure, which DFT may not use (13 atoms): 13 s on 4 vCPUs (AMD EPYC).", "r²SCAN single point, 10 runs (13 atoms): from 17 s (140 k-points, light settings) to 39 s (140 k-points, spin-polarised, light settings) on 4 vCPUs, summing to 5.2 min.", "r²SCAN single point, 3 runs: from 18 s (13 atoms, 480 k-points) to 37 s (26 atoms, 100 k-points, spin-polarised, light settings) on 16 vCPUs (AMD EPYC), summing to 73 s.", "r²SCAN relaxation, 2 runs (13 atoms): 19 s (243 k-points, 6 steps) and 33 s (480 k-points, 4 steps) on 16 vCPUs (AMD EPYC).", "r²SCAN single point with band energies (13 atoms, 243 k-points, bands at 179 k-points): 20 s on 16 vCPUs (AMD EPYC).", "r²SCAN single point with density of states (13 atoms, 100 k-points, 800-point k-mesh for the density of states): 18 s on 16 vCPUs (AMD EPYC).", "r²SCAN+SOC single point with density of states (13 atoms, 100 k-points, 800-point k-mesh for the density of states): 63 s on 16 vCPUs (AMD EPYC).", "Together these used 82 vCPU-minutes."]}}